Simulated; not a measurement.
{"formula": "Y6GeAs3S2", "space_group": "C2/m", "property": "relaxed structure and formation energy", "method": {"name": "r²SCAN", "program": "dft", "known_error": "On compounds other than oxides and halides in our tests, it missed measured formation enthalpies by 0.06 eV per atom and volumes by 1.6% on average. Its competing phases and elements may have used any of our builds. Put on one zero, their energies agreed within 0.13 meV per atom in nine of ten, but about one magnetic run in fifty ended in another state."}, "notes": ["A learned potential took the relaxation's first steps, and DFT finished it. No distortion of lower symmetry was looked for, except any that an order of spins or orbitals brings, so the crystal may be unstable against one.", "The hull is built from a list of measured and predicted phases of these elements, in the same method. Most of those were relaxed by a learned potential and then loosely by DFT, which in a few left the potential's cell as it was.", "In our tests the cohesive energies of 22 transition metals missed by 0.4 eV per atom on average, and a compound carries its elements' errors in proportion.", "The states at the Fermi level are averaged over about 0.1 eV.", "A label such as Y1 counts that element's sites, in the structure's order.", "The formation energy is relative to hcp Y (ferromagnetic in r²SCAN, unlike the real metal; the moments lower that metal by about 40 meV per Y atom), diamond Ge, black As (not its usual form) and orthorhombic S₈.", "Our list of phases has no other structure of this formula, so none was compared."], "structure": {"cell": {"a": 17.695, "b": 4.07, "c": 8.131, "beta": 103.25}, "sites": [["Y", "4i", 0.1652, 0, 0.0807], ["Y", "4i", 0.1659, 0, 0.5847], ["Y", "4i", 0.4997, 0, 0.7522], ["Ge", "2a", 0, 0, 0], ["As", "2c", 0, 0, 0.5], ["As", "4i", 0.3314, 0, 0.169], ["S", "4i", 0.3309, 0, 0.6617]], "relaxed_in": "r²SCAN", "before_relaxation": {"source": "a calculated one from the Alexandria database", "space_group": "C2/m", "cell": {"a": 17.719, "b": 4.073, "c": 8.15, "beta": 103.15}, "sites": [["Y", "4i", 0.1657, 0, 0.082], ["Y", "4i", 0.1663, 0, 0.5841], ["Y", "4i", 0.4993, 0, 0.7512], ["Ge", "2a", 0, 0, 0], ["As", "2c", 0, 0, 0.5], ["As", "4i", 0.3319, 0, 0.1688], ["S", "4i", 0.3312, 0, 0.6622]]}}, "values": {"formation_energy_eV_per_atom": -1.876, "energy_above_hull_meV_per_atom": 16, "cohesive_energy_eV_per_atom": 5.47, "band_gap_eV": 0.0, "states_at_fermi_level_per_eV_per_atom": 0.18, "unenhanced_sommerfeld_coefficient_mJ_per_K2_per_mol_of_atoms": 0.43, "density_g_per_cm3": 5.21, "volume_Å3_per_atom": 23.75, "magnetic_order": "none", "dimensions_of_bonding": 3, "is_polar": false, "nearest_neighbours_Å": {"Y–S": 2.84, "Y–As": 2.85, "Y–Ge": 2.85}, "neighbours": {"Y1": "1 Ge at 2.85 Å, 3 As (1 at 2.86 and 2 at 2.88 Å) and 2 S at 2.91 Å", "Y2": "3 S (1 at 2.84 and 2 at 2.87 Å) and 3 As (2 at 2.85 and 1 at 2.86 Å) [YS₃As₃ octahedron]", "Y3": "2 Ge at 2.86 Å, 3 As (2 at 2.89 and 1 at 2.91 Å) and 1 S at 2.91 Å", "Ge": "6 Y (2 at 2.85 and 4 at 2.86 Å) [octahedron]", "As1 and As2": "6 Y at 2.85 to 2.91 Å", "S": "6 Y (1 at 2.84, 2 at 2.87 and 3 at 2.91 Å)"}, "lowest_mixture_of_other_formulas": [{"formula": "Y6As5S", "space_group": "C2/m", "share_of_atoms": 0.6, "formation_energy_eV_per_atom": -1.928, "structure_is_from": "Alexandria"}, {"formula": "Y2GeS", "space_group": "I4_1/amd", "share_of_atoms": 0.2, "formation_energy_eV_per_atom": -1.729, "structure_is_from": "Alexandria"}, {"formula": "Y3GeS2", "space_group": "Immm", "share_of_atoms": 0.2, "formation_energy_eV_per_atom": -1.944, "structure_is_by_analogy": true}], "energy_above_that_mixture_meV_per_atom": 16}, "notes_on_the_results": {"notes": ["Through its 3 As and 2 S, Y1 shares edges with 8 Y, and corners with 9 Y (Y–As/S–Y 88 to 178°). Through its 3 As and 3 S, Y2 shares edges with 12 Y, and corners with 6 Y (Y–As/S–Y 177 to 180°). Through its 3 As and 1 S, Y3 shares edges with 5 Y, and corners with 10 Y (Y–As/S–Y 88 to 180°). That count leaves out Ge.", "No lower state came from starting with parallel spins."]}, "run_times": {"relaxation_and_ground_state": ["The learned potential PET-MAD, first guess at the structure, which DFT may not use (12 atoms): 12 s on 4 vCPUs (AMD EPYC).", "r²SCAN single point, 2 runs (12 atoms): 16 s (36 k-points, spin-polarised) and 20 s (135 k-points, light settings) on 4 vCPUs (AMD EPYC).", "r²SCAN single point, 3 runs (12 atoms): from 9 s to 14 s (both of those: 135 k-points, spin-polarised, light settings) on 16 vCPUs (AMD EPYC), summing to 34 s.", "r²SCAN relaxation (12 atoms, 162 k-points, 5 steps): 12 s on 16 vCPUs (AMD EPYC).", "r²SCAN single point with band energies (12 atoms, 160 k-points, bands at 225 k-points): 15 s on 16 vCPUs (AMD EPYC).", "Together these used 19 vCPU-minutes."]}}